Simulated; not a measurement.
{"film": "amorphous In–Ga oxide (In:Ga = 2:1)", "defect": "one N in place of an O", "series": "N atoms in place of O in amorphous In–Ga oxide (In:Ga = 2:1), from site to site", "method": "Plane-wave PAW DFT in our DFT code, at the one k-point (¼, ¼, ¼) and at the film's own fixed lattice. r²SCAN found the structures, with the middle of a smooth cutoff at 330 eV in the searches and then at 540 eV. HSE06, DD-PBE0 and HISS are single points at those structures, at 510 eV. DD-PBE0 has 1/ε∞ = 0.259 of exact exchange, by the film's calculated ε∞, and HISS is a double range-separated hybrid. An even number of electrons was relaxed without spin, and then tested for a lower magnetic state in r²SCAN, but not in the hybrids. \"HSE06, relaxed\" is no single point, but has each structure converged again in HSE06. At each charge DFT relaxed starting structures about the site. Where a first round of those gave a form of the wanted sort, with an even number of electrons, a learned potential proposed more. The lowest form of that sort was taken, which needn't be the lowest in the cell. Where hops were searched, it then settled, step by step, into any lower minimum that it reaches with its charge kept, either over less than 0.2 eV or, if that minimum is no hop away, by a way no higher than its lowest hop. The film wasn't annealed about it. At −1 it's the ion N³⁻ at the chosen O's site, or within 2.5 Å of it. At 0 that N has one hole, and at +1 it's bonded to a neighbouring O, wherever the two then lie. A lone N with two holes, or one that is bonded to several O, wasn't searched. A single hole counts as trapped if two atoms have at least 0.45 of its spin in r²SCAN, by Hirshfeld's moments. r²SCAN tends to spread a hole, and to distort the film too little about it. It may find none where a hybrid would, and the hybrids' single points may bind one too weakly. That, or a missed form, would make the correlation energy U too low. A formation energy has the Fermi level at the same method's conduction edge, counts N from ½N₂ and O from ½O₂ at rest, and has Kumagai and Oba's correction for a charge's images. A level (q/q′) is the Fermi level at which those charges' lowest forms tie. Unless they say otherwise, levels are counted from the same method's conduction edge in the perfect cell, with its atoms at rest, so a positive one is in the band. The valence edge is that cell's highest filled level, and a level under it means that the holes would rather be in the band. Two charges' forms may lie at different places, and what is calculated from both then includes the energy of that move. The edges are from a 2×2×2 mesh through Γ. Electrons that spread over more than a quarter of the atoms are the band's, and give no value. Atoms' charges and spins, lengths and harmonic wavenumbers are r²SCAN's, the last with all but the defect's own atoms held. A free energy adds the ideal gases, those atoms' modes and an O₂'s spin states, less the chosen O's three modes for each O of the film that those atoms include or replace, and no other change in the film's vibrations or edges. To see whether the glass itself had relaxed, each of r²SCAN's forms was undone and relaxed, which can miss a gain. A form one hop away wasn't, and may include one. It's the end of a hop that was recorded, and others may end lower. In, Ga and Zn count as bonded to O, F or N within 2.65, 2.35 and 2.5 Å, and to Cl within 0.35 more. Two anions are bonded within 2.1 Å, or 2.3 with Cl. A metal's count of O leaves out an added O₂. Its bond to O is broken or made if it passes that length by 0.15 Å on both sides. Coordinates are in Å from the middle of the defect's anions, or from the O that has most of a lone hole, as are a form's distances to the chosen site and to other forms. The film's change leaves out any atom that is added or taken out, with its bonds.", "film's_making": "The film is modelled by 8 cubic, periodic and stoichiometric cells of 180 atoms, with no surface and no hydrogen of their own. A learned potential cooled each from a melt, at 10 K/ps from 1,900 to 700 K, at no pressure. r²SCAN relaxed the cells to zero pressure, though a cube keeps a shear stress of about 1 GPa, and aged them: it put a vacancy (neutral, and +2) or a proton at each O, or a hydride beside each metal atom, relaxed, undid that and relaxed again, and kept any form that was over 0.04 eV lower with no O–O or metal–metal bond. A wider search can still find lower ones. A sputtered or ALD film isn't made so, and its structure may differ.", "known_errors": "At 30 sites of ten such defects in three compositions, r²SCAN's search was repeated with up to twice the starts and other random shakes. Of their 55 forms, 51 kept their energy within 0.05 eV. The other four differed by 0.3 to 0.5 eV (20 to 35% of r²SCAN's mean gap), two each way, so a search can miss a lower form. In cells four times as large, relaxed again in r²SCAN at the lower cutoff and with no new search, 55 formation energies moved by 0.13 eV, and 39 levels by 0.12 (root mean squares; both about 9% of that gap). Those of charged added O, of two holes and of two trapped electrons moved by up to 0.5. At the same structures, 16 r²SCAN levels differed in VASP by 0.04 eV, and 47 formation energies by 0.08 (root mean squares; 3 and 6% of that gap). From each method's conduction edge, 27 two-electron levels of added O, and of N, F or Cl in an O's place, lay on average 0.60 eV higher in r²SCAN than in the RPA with G₀W₀'s edge, and 0.42 higher in HSE06 (20 and 14% of G₀W₀'s gap). DD-PBE0's and HISS's differed from the RPA's by 2 and 4% of it (root mean squares).", "lab_check": "No energy or level of this defect in an amorphous film was compared with a measurement, so those and their trends with composition are unchecked. In crystals, the enthalpies of making Zn₃N₂, GaN and InN from their metals' oxides and N₂, with O₂ given off, were compared with measured ones, at 298 K and with r²SCAN's harmonic modes. HSE06's were 8% too low (0.39 eV for each N; a root mean square), which misses our bar of 0.2 eV, DD-PBE0's 8%, r²SCAN's 6% and HISS's 3%. HSE06's changes between metals were off by 22% of the measured changes, within our bar of 50%. In crystalline ZnO, the (0/−1) level's depth under the conduction edge was compared with a measured optical threshold. HSE06's was 45% too shallow (0.95 eV), which misses our bar of 0.3 eV, r²SCAN's 72%, DD-PBE0's 30% and HISS's 27%, though a threshold can overstate a level's depth. There HSE06 puts most of the neutral form's hole on N, as is observed. The level's change between oxides is unchecked. HSE06's gap of amorphous InGaZnO₄ is 21% under measured ones, and DD-PBE0's and HISS's are 8 to 9% over.", "cell": {"atoms": "In48 Ga24 O108", "side_Å": 13.19, "film's_density_g/cm³": 6.44}, "site": "cell 4, site 80 (In2Ga), an O that was chosen at random, apart from its cell's others", "that_O_in_the_perfect_film": {"its_metals_(and_how_many_O_each_has)": "Ga at 1.85 Å (4 O), In at 2.07 Å (6 O), In at 2.11 Å (6 O)", "Bader_charge_e": -1.3, "electron's_potential_energy_over_the_mean_at_O_eV": 0.09, "atoms_within_3.5_Å_of_it_xyz": "O 0.00 0.00 0.00; Ga 0.10 1.61 -0.91; In 1.71 -0.93 0.71; In -1.66 0.19 1.29; O -1.56 2.19 -0.14; O 0.69 -2.81 0.60; O 1.32 2.68 0.09; O 2.87 0.10 -0.86; O -2.84 -1.16 0.18; O 2.33 0.89 1.89; O 0.33 1.58 -2.72; O -0.64 1.14 2.91; O -1.39 -1.70 2.46; In -1.68 -2.85 0.65"}, "cell's_gap_eV": {"r²SCAN": 1.5, "HSE06": 2.51, "DD-PBE0": 3.29, "HISS": 3.47, "HSE06, relaxed": 2.59}, "calculated_static_permittivity_in_the_correction": 14.8, "charges": [{"charge": "+1", "starting_structures": "33", "it_is": "N bonded to an O", "bonds": ["O–N at 1.536 Å"], "its_anions": [{"atom": "O", "its_metals_(and_how_many_O_each_has)": "In at 2.20 Å (6 O), In at 2.28 Å (5 O), In at 2.32 Å (5 O)", "Bader_charge_e": -0.9}, {"atom": "N", "its_metals_(and_how_many_O_each_has)": "Ga at 1.94 Å (3 O), In at 2.12 Å (5 O), In at 2.16 Å (5 O)", "Bader_charge_e": -0.9}], "from_the_chosen_site_Å": 0.93, "film's_change": {"furthest_move": "O by 1.68 Å", "move_over_0.5_Å": "1 O and 1 In", "bonds_broken": "1 In–O", "bonds_made": "1 In–O"}, "atoms_within_3.5_Å_xyz": "O -0.60 -0.44 -0.21; N 0.60 0.44 0.21; In -0.85 0.89 1.69; Ga 0.76 2.13 -0.72; In -0.83 -2.33 0.90; In 2.42 -0.46 0.94; O -0.88 2.74 0.11; In -1.68 -1.06 -2.11; O 1.42 -2.37 0.94; O -1.00 -1.06 2.62; O -1.71 1.04 -2.50; O -1.15 -2.87 -1.13", "its_own_atoms'_wavenumbers_cm⁻¹": [794, 660, 507, 423, 327, 191], "highest_filled_Kohn–Sham_level,_where_it's_over_the_valence_edge_and_lies_at_the_defect,_from_the_conduction_edge_eV": {"r²SCAN": -1.25, "HSE06": -2.21, "DD-PBE0": -2.98, "HISS": -3.12, "HSE06, relaxed": -2.18}, "formation_energy_eV": {"r²SCAN": 5.78, "HSE06": 5.9, "DD-PBE0": 6.27, "HISS": 6.6, "HSE06, relaxed": 5.96}, "of_which_the_images'_correction_in_r²SCAN_eV": 0.11, "to_add_for_a_free_energy_eV": {"against": "1 bar of N₂ and 0.2 bar of O₂"}}, {"charge": "0", "starting_structures": "8, of which 1 shared their charge with a band, or had no bond to hold it", "its_anions": [{"atom": "N", "its_metals_(and_how_many_O_each_has)": "Ga at 1.91 Å (3 O), In at 2.11 Å (5 O), In at 2.14 Å (5 O)", "Bader_charge_e": -1.12, "spin": 0.81}], "atoms_with_at_least_0.1_of_the_hole's_spin": [{"atom": "N", "its_metals_(and_how_many_O_each_has)": "Ga at 1.91 Å (3 O), In at 2.11 Å (5 O), In at 2.14 Å (5 O)", "Bader_charge_e": -1.12, "spin": 0.81, "is_the_defect's_own_atom": true}], "from_the_chosen_site_Å": 0.08, "film's_change": {"furthest_move": "O by 0.08 Å"}, "atoms_within_3.5_Å_xyz": "N 0.00 0.00 0.00; Ga 0.06 1.61 -1.01; In 1.74 -1.01 0.65; In -1.72 0.10 1.27; O -1.59 2.21 -0.24; O 1.31 2.65 0.01; O 0.67 -2.90 0.53; O 2.89 0.04 -0.94; O 2.33 0.87 1.82; O -0.65 1.08 2.86; O -2.91 -1.24 0.12; O 0.30 1.58 -2.82; O -1.47 -1.77 2.41; In -1.72 -2.92 0.60", "formation_energy_eV": {"r²SCAN": 4.72, "HSE06": 4.73, "DD-PBE0": 4.73, "HISS": 4.78, "HSE06, relaxed": 4.73}}, {"charge": "−1", "starting_structures": "25", "it_is": "a nitride ion", "its_anions": [{"atom": "N", "its_metals_(and_how_many_O_each_has)": "Ga at 1.92 Å (3 O), In at 2.10 Å (4 O), In at 2.15 Å (4 O), In at 2.44 Å (4 O)", "Bader_charge_e": -1.54}], "from_the_chosen_site_Å": 0.74, "film's_change": {"furthest_move": "In by 1.11 Å", "move_over_0.5_Å": "3 In", "bonds_broken": "4 In–O and 1 Ga–O", "bonds_made": "3 In–O"}, "atoms_within_3.5_Å_xyz": "N 0.00 0.00 0.00; Ga 0.41 1.79 -0.54; In 1.87 -0.93 0.17; In -1.15 0.21 1.81; In -1.90 -0.97 -1.18; O -1.13 2.52 0.31; O -2.58 -1.18 0.83; O -1.92 0.90 -2.19; O 1.11 -2.70 0.99; O 0.85 1.89 -2.34; O 1.72 2.78 0.51; In -1.27 -2.83 1.21; O -1.30 -3.05 -0.90; O 3.41 0.28 -0.62", "its_own_atoms'_wavenumbers_cm⁻¹": [631, 582, 387], "highest_filled_Kohn–Sham_level,_where_it's_over_the_valence_edge_and_lies_at_the_defect,_from_the_conduction_edge_eV": {"HSE06": -2.15, "DD-PBE0": -2.91, "HISS": -2.97, "HSE06, relaxed": -2.19}, "formation_energy_eV": {"r²SCAN": 4.46, "HSE06": 4.21, "DD-PBE0": 3.89, "HISS": 3.98, "HSE06, relaxed": 4.14}, "of_which_the_images'_correction_in_r²SCAN_eV": 0.07, "to_add_for_a_free_energy_eV": {"against": "1 bar of N₂ and 0.2 bar of O₂", "100 °C": -0.06}}], "between_the_charges'_forms_in_r²SCAN_Å": {"+1 and 0": 1.0, "+1 and −1": 0.5, "0 and −1": 0.8}, "levels_from_the_conduction_edge_eV": {"(+1/−1)": {"r²SCAN": -0.66, "HSE06": -0.85, "DD-PBE0": -1.19, "HISS": -1.31, "HSE06, relaxed": -0.91}, "(+1/0)": {"r²SCAN": -1.06, "HSE06": -1.17, "DD-PBE0": -1.53, "HISS": -1.83, "HSE06, relaxed": -1.23}, "(0/−1)": {"r²SCAN": -0.26, "HSE06": -0.53, "DD-PBE0": -0.85, "HISS": -0.79, "HSE06, relaxed": -0.59}}, "those_levels_over_the_valence_edge_eV": {"(+1/−1)": {"r²SCAN": 0.84, "HSE06": 1.66, "DD-PBE0": 2.1, "HISS": 2.16, "HSE06, relaxed": 1.68}, "(+1/0)": {"r²SCAN": 0.44, "HSE06": 1.34, "DD-PBE0": 1.76, "HISS": 1.64, "HSE06, relaxed": 1.36}, "(0/−1)": {"r²SCAN": 1.25, "HSE06": 1.99, "DD-PBE0": 2.44, "HISS": 2.68, "HSE06, relaxed": 2.0}}, "correlation_energy_U,_the_second_electron's_level_less_the_first's_eV": {"r²SCAN": 0.81, "HSE06": 0.65, "DD-PBE0": 0.68, "HISS": 1.04, "HSE06, relaxed": 0.64}, "stablest_of_these_charges_at_the_conduction_edge,_before_any_hop": {"r²SCAN": "−1", "HSE06": "−1", "DD-PBE0": "−1", "HISS": "−1", "HSE06, relaxed": "−1"}, "those_methods_agree_on_it": true, "note_on_the_runs": "A run of rough relaxations has up to four, with the time of all and the steps of the longest.", "run_times": ["rough r²SCAN relaxations of a search, in our DFT code, 27 runs (180 atoms): 83 to 1,394 s each on 4 vCPUs (AMD EPYC, Intel Xeon).", "relaxations with a learned potential, and not DFT, 2 runs (180 atoms): 7 to 10 s each on one shared H100.", "r²SCAN relaxation and single point, in our DFT code, 3 runs (180 atoms): 304 to 366 s each on 8 vCPUs (AMD EPYC).", "single points in HSE06, DD-PBE0, HISS, with the search for lower states, in our DFT code, 3 runs (180 atoms): 45 to 100 s each on one H100.", "HSE06 relaxation and single point, in our DFT code, 2 runs (180 atoms): 33 to 52 s each on one H100.", "r²SCAN force constants by finite differences, in our DFT code, 3 runs (180 atoms): 190 to 1,110 s each on 8 vCPUs (AMD EPYC, Intel Xeon).", "HSE06 relaxation and single point, in our DFT code (180 atoms): 991 s on 16 vCPUs (Intel Xeon).", "the molecule N₂ in each method, with its modes, in our DFT code (2 atoms): 376 s on 8 vCPUs (Intel Xeon).", "the molecule O₂ in each method, in our DFT code (2 atoms): 82 s on one H200.", "rough r²SCAN relaxations of a search, in our DFT code (180 atoms): 8 s on one H200.", "r²SCAN relaxation and single point, in our DFT code (180 atoms): 13 s on one H200.", "single points in HSE06, DD-PBE0, HISS, with the search for lower states, in our DFT code (180 atoms): 53 s on one H200.", "HSE06 relaxation and single point, in our DFT code (180 atoms): 27 s on one H200.", "single points in r²SCAN, HSE06, DD-PBE0, HISS, with the search for lower states, in our DFT code (180 atoms): 131 s on one H200.", "single points in HSE06, with the search for lower states, in our DFT code (180 atoms): 43 s on one H200."]}